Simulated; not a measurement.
{"formula": "SrFePoO6", "space_group": "C2", "property": "relaxed structure and formation energy", "method": {"name": "r²SCAN+U (U = 2.5 eV on Fe)", "program": "our DFT code", "known_error": "On oxides and halides with a U in our tests, it missed measured formation enthalpies by 0.03 eV per atom and volumes by 1% on average."}, "notes": ["DFT took every step of the relaxation. No distortion of lower symmetry was looked for, except any that an order of spins or orbitals brings, so the crystal may be unstable against one.", "The values with spin–orbit coupling rest on a further run, with no atom moved and the spins started along c. All the others leave it out. In our tests on six compounds, our DFT code and VASP differed by 0.01 eV per atom on average in the coupling's effect on the formation energy.", "The hull is built from a list of measured and predicted phases of these elements, in the same method. Most of those were relaxed by a learned potential and then loosely by DFT, which in a few left the potential's cell as it was.", "The energies of the metals with a U, and of O₂, F₂ and Cl₂, each have a shift that is fitted to measured formation enthalpies.", "The density takes Po's mass number as 209.", "A label such as O1 counts that element's sites, in the structure's order.", "Nearly all the compounds of Po from which the hull is built are copies of like elements' compounds, so a missing competing phase is likelier than usual.", "Polonium has no stable isotope, so this crystal is radioactive.", "In our tests on oxides, the gap in r²SCAN with a U missed measured ones by 0.5 eV on average, and was about as often too wide as too narrow.", "r²SCAN+U can choose the wrong magnetic order, or give one to a crystal that really has none."], "caution": "Some of these results are doubtful; see the notes after them.", "structure": {"cell": {"a": 5.414, "b": 8.913, "c": 5.409, "beta": 91.96}, "sites": [["Sr", "2a", 0, 0, 0], ["Fe", "2b", 0, 0.6738, 0.5], ["Po", "2b", 0, 0.3331, 0.5], ["O", "4c", 0.1209, 0.5177, 0.7026], ["O", "4c", 0.1788, 0.8147, 0.6951], ["O", "4c", 0.1927, 0.1947, 0.7243]], "relaxed_in": "r²SCAN+U (U = 2.5 eV on Fe)", "before_relaxation": {"source": "a guess, made by putting other elements into another crystal's structure, with its cell estimated from like compounds, by learned potentials and a fit to DFT's volumes", "left_out_as_compressed": true, "compared_with": "the relaxed cell, which is over 3% larger"}}, "values": {"formation_energy_eV_per_atom": -1.574, "energy_above_hull_meV_per_atom": 71, "band_gap_eV": 0.74, "gap_is_direct": false, "least_direct_gap_eV": 0.81, "density_g_per_cm3": 5.71, "volume_Å3_per_atom": 14.49, "magnetic_order": "ferromagnetic", "kind_of_order_is_decided_in_this_method": true, "net_moment_μB_per_formula_unit": 4.0, "formation_energy_with_spin_orbit_eV_per_atom": -1.495, "band_gap_with_spin_orbit_eV": 0.74, "dimensions_of_bonding": 3, "is_polar": true, "nearest_neighbours_Å": {"Fe–O": 1.87, "Po–O": 2.0, "Sr–O": 2.54}, "neighbours": {"Sr": "6 O (2 at 2.54, 2 at 2.55 and 2 at 2.57 Å) [SrO₆ octahedron, angles 84 to 99°]", "Fe": "6 O (2 at 1.87, 2 at 1.89 and 2 at 2.10 Å) [FeO₆ octahedron, uneven bonds, angles 82 to 98°]", "Po": "6 O (2 at 2.00 and 4 at 2.07 Å) [PoO₆ octahedron, angles 75 to 104°]", "O1": "1 Fe at 1.87 Å, 1 Po at 2.07 Å (Fe–O–Po 101°) and 1 Sr at 2.57 Å", "O2": "1 Fe at 1.89 Å, 1 Po at 2.07 Å (Fe–O–Po 101°) and 1 Sr at 2.55 Å", "O3": "1 Po at 2.00 Å, 1 Fe at 2.10 Å (Po–O–Fe 96°) and 1 Sr at 2.54 Å"}, "shortest_distances_of_other_pairs_Å": {"Fe–Po": 3.04, "Sr–Fe": 3.97}, "lowest_mixture_of_other_formulas": [{"formula": "SrPo3O8", "space_group": "C2/c", "share_of_atoms": 0.444, "formation_energy_eV_per_atom": -1.483, "structure_is_by_analogy": true}, {"formula": "SrFeO3", "space_group": "Pm-3m", "share_of_atoms": 0.37, "formation_energy_eV_per_atom": -2.236, "structure_is_from": "the Materials Project"}, {"formula": "Fe2O3", "space_group": "R-3c", "share_of_atoms": 0.093, "formation_energy_eV_per_atom": -1.703, "structure_is_from": "the Materials Project"}, {"formula": "O2", "share_of_atoms": 0.093}], "energy_above_that_mixture_meV_per_atom": 71}, "notes_on_the_results": {"notes": ["The crystal's relaxation began in space group P312 with 9 atoms in the primitive cell, and didn't keep that symmetry.", "Through its 6 O, Sr shares corners with 6 Fe and 6 Po. Through its 6 O, Fe shares edges with 3 Po, and corners with 6 Sr. Through its 6 O, Po shares edges with 3 Fe, and corners with 6 Sr.", "The formation energy is relative to fcc Sr (ferromagnetic in r²SCAN, unlike the real metal; the moments lower that metal by about 8 meV per Sr atom), Fe's fitted energy, simple cubic Po and O₂'s fitted energy.", "No other structure of this formula was found to lie lower.", "Occupations of the d shells' natural orbitals, out of 1 for each spin, with U = 2.5 eV on Fe: Fe, majority 0.99 × 4, 0.71 and minority 0.38, 0.31, 0.16, 0.14, 0.12.", "The electrons with a U may settle in several states, and this is the lowest that a search found in this cell.", "The band gap is indirect, from Γ to the zone-boundary point k = (0, 1, 0.5). Both edges of the gap belong to the majority spin. The least direct gap within one spin lies at the zone-boundary point k = (0, 1, 0.5). Here k is in the reciprocal axes of the conventional cell.", "Spin–orbit coupling changes the gap by at most a third, and on average narrows the direct gaps by under a third of the least one, so the bands are taken not to be inverted by it."]}, "run_times": {"relaxation_and_ground_state": ["Our DFT code, r²SCAN+U single point, 35 runs: from 13 s (9 atoms, 4×4×4 k-mesh, light settings) to 2.1 min (18 atoms, 48 k-points, spin-polarised, light settings) on 4 vCPUs (Intel Xeon), summing to 36 min.", "Our DFT code, r²SCAN+U single point, 10 runs (spin-polarised): from 13 s (9 atoms, 300 k-points) to 96 s (36 atoms, 24 k-points, light settings) on 16 vCPUs, summing to 6.0 min.", "Our DFT code, r²SCAN+U search for the lowest filling of the orbitals, 5 runs (9 atoms, 3×3×3 k-mesh, spin-polarised, light settings): 16 s to 1.7 min each on 4 vCPUs (Intel Xeon), summing to 4.3 min.", "Our DFT code, r²SCAN+U relaxation, 7 runs (spin-polarised): from 60 s (9 atoms, 300 k-points, 2 steps) to 6.5 min (9 atoms, 7×7×7 k-mesh, 21 steps) on 16 vCPUs, summing to 18 min.", "Our DFT code, r²SCAN+U relaxation (9 atoms, 81 k-points, spin-polarised, 8 steps): 4.3 min on 4 vCPUs (Intel Xeon).", "Our DFT code, r²SCAN+U single point with band energies, 3 runs (9 atoms, 300 k-points, spin-polarised): from 16 s (bands at 21 k-points) to 93 s (bands at 273 k-points) on 16 vCPUs, summing to 2.6 min.", "Our DFT code, r²SCAN+U single point with band energies (9 atoms, 96 k-points, bands at 16 k-points, spin-polarised): 75 s on 4 vCPUs (Intel Xeon).", "Our DFT code, r²SCAN+U+SOC single point with band energies, 2 runs (9 atoms, 96 k-points): 30 s (bands at 16 k-points) and 98 s (with a search for the band edges over many further k-points) on 16 vCPUs (AMD EPYC).", "Together these used 11 vCPU-hours."]}}